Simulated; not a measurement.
{"fragment": "CH2CN", "formula": "C2H2N", "face": "CoSi(100)", "about": "Part of a network of reactions for the thermal atomic layer deposition of CoSi on itself. The slab was cut from the crystal at rev-vdW-DF2's lattice (a = 4.419 Å), and is 7.5 Å thick, with its lowest 50% of atoms held and Co and Si outermost. In rev-vdW-DF2 it had the lowest surface energy, by only 1 to 3%, of 29 endings of 6 low-index faces that aren't polar, each in its smallest cell, at chemical potentials midway between those of the film's equilibria with its two neighbouring solids. In rev-vdW-DF2's tests of this slab with Cl, CO and an adatom, a finer k-mesh than the energies' moved an energy of adsorption by up to 0.008 eV (0.5%), a wider cell (where the site was the same) by 0.005 eV (0.3%), and more held layers by 0.01 eV (0.7%), where the percentages are of those energies' mean size. The clean slab has no moment in rev-vdW-DF2, but r²SCAN+rVV10 has a magnetic state that is 20 meV an atom lower, which isn't used.", "method": "Plane-wave PAW DFT. rev-vdW-DF2 made the structures and vibrations, from starts that learned potentials proposed, and r²SCAN+rVV10, optB88-vdW and RPBE are single points on those structures. optB88-vdW is close kin to rev-vdW-DF2, so their agreement shows little, and RPBE has no dispersion, so it binds large fragments too weakly. A star marks what is adsorbed. Each fragment is alone in its cell on a clean face, where a film that grows is crowded and rough. Energies are electronic, with no zero-point energy unless they say so. The slab is Co48Si48, with its lowest 48 atoms held, in a cell of 1.17 nm² by 22.5 Å, with a dipole correction. Its k-mesh is 2×2 shifted for structures and 3×3 for energies, which are extrapolated from a Gaussian smearing of 0.2 eV. Each energy had a search for lower electronic states. rev-vdW-DF2's also tested for a magnet, and the other methods have spin only where it found one. Free molecules and solids were relaxed in rev-vdW-DF2 too, in cells and meshes of their own, and each method has one cutoff for them and the slab. Atoms count as bonded within 1.22 times the sum of their covalent radii plus 0.1 Å, and hollows of different stacking aren't told apart. Wavenumbers are with the slab held still, so by the reduced mass the stretch of a bond to one of its atoms is too low, by up to about half where that atom is much the lighter.", "search": "The learned potential PET-MAD relaxed 112 starts, which were made by docking it at random sites. It then tried 64 changes to the lowest. Another learned potential relaxed 144 more starts. DFT relaxed 5 of the proposed structures.", "known_errors": ["Against 9 binding energies of H, O and small molecules on Ru, Rh and Ir, derived from measurements, the mean absolute error was 0.33 eV (29% of the mean size) in rev-vdW-DF2, 0.49 (43%) in r²SCAN+rVV10, 0.33 (29%) in optB88-vdW and 0.29 (25%) in RPBE. In rev-vdW-DF2, all of them were too strong. RPBE's error is mostly that of NH₃ and two alkanes, which it binds too weakly or not at all. In rev-vdW-DF2, 7 differences between them of over 0.2 eV (0.61 on average) were 25% off, and 100% had the right sign. So rev-vdW-DF2 missed our pass mark (0.2 eV and 25%, with differences under 50% off and 85% right in sign). Trends between faces are barely tested. No measured case had a halogen, a precursor or a large ligand, or was on Mo or a compound.", "A random 75 early fragments were searched again, about three times as hard and from another seed. In rev-vdW-DF2 that found a state over 0.1 eV lower (3% of a mean formation energy) in 6 of them, by at most 0.8 eV. The larger ones among them had had about 50 to 65 starts on PET-MAD, where later ones have 112."], "formation_energy_eV": {"reaction": "2 CH4(g) + NH3(g) → CH2CN* + 4.5 H2(g)", "rev-vdW-DF2": 2.81, "r²SCAN+rVV10": 3.19, "optB88-vdW": 2.69, "RPBE": 3.65, "range": "0.96 eV, 31% of their mean size (0.50 eV without RPBE)", "signs": "agree"}, "in_rev-vdW-DF2": {"bonded": "C to 1 Co; N to 1 Co", "bonds_to_the_slab_Å": {"C1–Co(s)": [2.15], "N5–Co(s)": [1.95]}, "own_bonds_Å": {"C1–H2": 1.1, "C1–H3": 1.1, "C1–C4": 1.41, "C4–N5": 1.18}, "bader_charge_e": -0.45, "bader_charges_e": {"C1": -0.09, "H2": 0.05, "H3": 0.05, "C4": 0.81, "N5": -1.27}, "work_function_eV": {"clean": 4.79, "with_it": 4.7}, "d_band_centre_of_the_bonded_atoms_when_clean_eV": -1.05, "largest_move_of_a_slab_atom_Å": 0.26, "wavenumbers_cm-1": "115 153 183 288 316 386 494 610 901 989 1043 1397 2098 2973 3025", "poses_and_their_eV_above_it_on_the_structures_mesh": [["C to 1 Co; N to 1 Co", 0.0], ["C to 1 Si; N to 1 Co", 0.03], ["C to 1 Co; N to 1 Co", 0.04], ["C to 1 Si; C to 1 Co; N to 1 Co", 0.2], ["C to 1 Co; C to 1 Co and 1 Si; N to 1 Si", 0.28]], "structure_Å": "C1 0.00 0.00 2.17; H2 -0.35 0.93 2.64; H3 0.92 -0.35 2.66; C4 -1.00 -0.99 2.10; N5 -1.81 -1.79 1.78; Co(s) 0.50 0.49 0.13; Co(s) -2.50 -2.50 0.09"}, "run_times": ["a search for a fragment's poses with the learned potential PET-MAD (101 atoms): 595 s on 16 vCPUs (Intel Xeon).", "relaxations with a learned potential, and not DFT (101 atoms): 27 s on one shared H100.", "rev-vdW-DF2 relaxation of a slab, 6 runs (96 to 101 atoms): 26 to 101 s each on 16 vCPUs (AMD EPYC, Intel Xeon).", "rev-vdW-DF2 single point on a slab, with a search for lower electronic states, 4 runs (96 to 101 atoms): 20 to 1,409 s each on 16 vCPUs (AMD EPYC, Intel Xeon).", "r²SCAN+rVV10 single point on a slab, with a search for lower electronic states, 2 runs (96 to 101 atoms): 134 to 140 s each on 16 vCPUs (AMD EPYC).", "optB88-vdW single point on a slab, with a search for lower electronic states, 2 runs (96 to 101 atoms): 38 to 120 s each on 16 vCPUs (AMD EPYC, Intel Xeon).", "RPBE single point on a slab, with a search for lower electronic states, 2 runs (96 to 101 atoms): 33 to 41 s each on 16 vCPUs (AMD EPYC).", "rev-vdW-DF2 force constants of an adsorbate by finite differences in the DFT code (101 atoms): 617 s on 16 vCPUs (AMD EPYC)."]}